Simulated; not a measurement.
{"formula": "CsNaHfO3", "space_group": "Cmcm", "property": "spin–orbit splittings at the band edges", "method": {"name": "r²SCAN with spin–orbit coupling", "program": "dft", "known_error": "In our tests on 11 semiconductors with no atom heavier than tellurium, r²SCAN's split-off energies were typically 5% under the measured ones (in Carrier and Wei, arXiv:cond-mat/0403409), while its gaps are usually too narrow, and its spin splittings have had only one test against measurement (Sakano et al., arXiv:1205.3005)."}, "notes": ["The bands, and so the gap, were made self-consistent with spin–orbit coupling, with no atom moved.", "The crystal has an inversion, which with time reversal keeps every level twofold, so no band's spins are split.", "Coordinates of k are in the reciprocal axes of the conventional cell.", "The remaining notes are on the crystal's structure and ground state.", "The gap in r²SCAN is typically 20 to 30% too narrow, by our tests."], "values": {"r²SCAN_gap_without_the_coupling_eV": 4.6, "r²SCAN_gap_with_the_coupling_eV": 4.59, "valence_top_at": "zone-boundary point k = (0, 1, 0)", "conduction_bottom_at": "Γ", "valence_spin_splitting_meV": 0, "valence_spin_splitting_coefficient_α_eV_Å": 0, "conduction_spin_splitting_meV": 0, "conduction_spin_splitting_coefficient_α_eV_Å": 0}, "structure": {"cell": {"a": 6.138, "b": 11.51, "c": 5.897}, "sites": [["Cs", "4c", 0, 0.2306, 0.25], ["Na", "4c", 0, 0.9252, 0.25], ["Hf", "4c", 0, 0.5529, 0.25], ["O", "4c", 0, 0.7179, 0.25], ["O", "8e", 0.2821, 0, 0]], "relaxed_in": "r²SCAN", "starting_structure": "a calculated one, made by putting other elements into a structure from the Materials Project or the Crystallography Open Database and relaxing it with the learned potential PET-OMat"}, "ground_state": {"method": "r²SCAN", "program": "dft", "energy_above_hull_meV_per_atom": 34, "magnetic_order": "none"}, "notes_on_the_results": {"notes": ["Without the coupling, neither edge is a threefold level that lies clear of the other bands, so no split-off energy is given."]}, "run_times": {"this_property": ["r²SCAN+SOC single point with band energies (12 atoms, 48 k-points, with a search for the band edges over many further k-points): 12 s on 16 vCPUs (Intel Xeon)."]}}